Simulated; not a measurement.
{"formula": "Rb2UOs3O12", "space_group": "C2", "property": "relaxed structure and formation energy", "method": {"name": "r²SCAN", "program": "dft", "known_error": "On compounds of Pa to Cm in our tests, with or without rVV10, it missed over 50 measured formation enthalpies by 0.07 to 0.08 eV per atom and 147 volumes by 2.2% on average. Its competing phases and elements may have used any of our builds. Put on one zero, their energies agreed within 0.13 meV per atom in nine of ten, but about one magnetic run in fifty ended in another state."}, "notes": ["A learned potential took the relaxation's first steps, and DFT finished it. No distortion of lower symmetry was looked for, except any that an order of spins or orbitals brings, so the crystal may be unstable against one.", "The values with spin–orbit coupling rest on a further run, with no atom moved and the spins started along c. All the others leave it out. With Pa to Cm we haven't tested the coupling's effect on the formation energy against measurement, and it can differ much between functionals and between programs.", "The hull is built from a list of measured and predicted phases of these elements, in the same method. Most of those were relaxed by a learned potential and then loosely by DFT, which in a few left the potential's cell as it was.", "In our tests the cohesive energies of 22 transition metals missed by 0.4 eV per atom on average, and a compound carries its elements' errors in proportion.", "In our tests the cohesive energies of Th to Cm missed by up to 1 eV per atom.", "The states at the Fermi level are averaged over about 0.1 eV.", "A label such as Os1 counts that element's sites, in the structure's order.", "The formation energy is relative to bcc Rb, α-U, hcp Os and O₂ molecules.", "Our list of phases has no other structure of this formula, so none was compared.", "Uranium has no stable isotope, so this crystal is radioactive.", "Without a U, r²SCAN can turn an insulating oxide or halide with moments into a metal.", "The magnetic orders were compared without spin–orbit coupling, which is strong on Os, and can change which is lowest.", "r²SCAN can give a metal moments that are too large, or that the real one lacks, and can choose the wrong order."], "values": {"formation_energy_eV_per_atom": -1.818, "energy_above_hull_meV_per_atom": 0, "cohesive_energy_eV_per_atom": 5.45, "band_gap_eV": 0.0, "states_at_fermi_level_per_eV_per_atom": 0.33, "unenhanced_sommerfeld_coefficient_mJ_per_K2_per_mol_of_atoms": 0.77, "density_g_per_cm3": 7.0, "volume_Å3_per_atom": 15.43, "magnetic_order": "antiferromagnetic", "kind_of_order_is_decided_in_this_method": true, "net_moment_μB_per_formula_unit": 0.0, "formation_energy_with_spin_orbit_eV_per_atom": -1.84, "band_gap_with_spin_orbit_eV": 0.0, "states_at_fermi_level_with_spin_orbit_per_eV_per_atom": 0.3, "dimensions_of_bonding": 3, "is_polar": true, "nearest_neighbours_Å": {"Os–O": 1.87, "U–O": 2.07, "Rb–O": 3.07}, "neighbours": {"Rb": "15 O at 3.07 to 3.80 Å [3 more O at 4.06 to 4.17 Å]", "U": "6 O (2 at 2.07, 2 at 2.08 and 2 at 2.09 Å) [UO₆ octahedron]", "Os1 and Os2": "6 O at 1.87 to 1.96 Å [OsO₆ octahedron, angles 84 to 95°]", "O1": "1 Os at 1.95 Å, 1 U at 2.09 Å and 2 Rb at 3.24 and 3.46 Å", "O2, O3 and O6": "2 Os at 1.87 to 1.92 Å (139 to 148° apart) and 2 Rb at 3.07 to 3.66 Å", "O4 and O5": "1 Os at 1.96 Å, 1 U at 2.07 to 2.08 Å and 3 Rb at 3.13 to 3.74 Å"}, "shortest_distances_of_other_pairs_Å": {"Os–Os": 3.58, "U–Os": 3.72}, "lowest_mixture_of_other_formulas": [{"formula": "RbOs3O9", "space_group": "P6/mmm", "share_of_atoms": 0.361, "formation_energy_eV_per_atom": -1.272, "structure_is_by_analogy": true}, {"formula": "Rb2U2O7", "space_group": "Imma", "share_of_atoms": 0.306, "formation_energy_eV_per_atom": -3.064, "structure_is_by_analogy": true}, {"formula": "RbOs2O6", "space_group": "Fd-3m", "share_of_atoms": 0.25, "formation_energy_eV_per_atom": -1.338, "structure_is_from": "the Materials Project"}, {"formula": "OsO2", "space_group": "P4_2/mnm", "share_of_atoms": 0.083, "formation_energy_eV_per_atom": -1.048, "structure_is_from": "the Materials Project"}], "energy_above_that_mixture_meV_per_atom": -1}, "structure": {"cell": {"a": 12.42, "b": 7.211, "c": 7.464, "beta": 123.79}, "sites": [["Rb", "4c", 0.1142, 0, 0.8513], ["U", "2a", 0, 0.4823, 0], ["Os", "2b", 0, 0.4784, 0.5], ["Os", "4c", 0.2496, 0.2303, 0.5006], ["O", "4c", 0.075, 0.4758, 0.8092], ["O", "4c", 0.1147, 0.28, 0.5421], ["O", "4c", 0.1178, 0.6605, 0.5348], ["O", "4c", 0.1301, 0.2738, 0.1911], ["O", "4c", 0.1324, 0.6875, 0.1881], ["O", "4c", 0.1949, 0.9785, 0.4626]], "relaxed_in": "r²SCAN", "before_relaxation": {"source": "a calculated one from the Alexandria database", "space_group": "R-3m", "cell": {"a": 7.265, "c": 18.773}, "sites": [["Rb", "6c", 0, 0, 0.3791], ["U", "3a", 0, 0, 0], ["Os", "9d", 0.5, 0, 0.5], ["O", "18h", 0.1257, 0.8743, 0.1782], ["O", "18h", 0.1379, 0.8621, 0.9373]]}}, "notes_on_the_results": {"notes": ["The crystal's relaxation began in space group R-3m with 18 atoms in the primitive cell, and didn't keep that symmetry.", "Through its 6 O, U shares corners with 6 Os. Through its 6 O, each Os shares corners with 2 U and 4 Os (Os–O–Os 139 to 148°). That count leaves out Rb.", "The Rb₂U₂O₇ in the mixture lies 12 meV per atom below a measured form, which is in space group P2_1/c (COD 1529012).", "Against the structure on which the magnetic orders were first compared, the lowest one's relaxation shifts atoms by up to 0.16 Å."]}, "run_times": {"relaxation_and_ground_state": ["The learned potential PET-OMat, first guess at the structure, which DFT may not use (18 atoms): 10 s on 4 vCPUs (AMD EPYC).", "r²SCAN single point, 3 runs (18 atoms): from 13 s (50 k-points, spin-polarised) to 21 s (4×4×4 k-mesh, spin-polarised, light settings) on 4 vCPUs (Intel Xeon), summing to 47 s.", "r²SCAN single point, 11 runs: from 7 s (18 atoms, 4×4×4 k-mesh, spin-polarised, light settings) to 69 s (36 atoms, 168 k-points, spin-polarised) on 16 vCPUs, summing to 4.2 min.", "r²SCAN relaxation, 5 runs: from 30 s (18 atoms, 162 k-points, 5 steps) to 10 min (36 atoms, 72 k-points, spin-polarised, 11 steps) on 16 vCPUs (AMD EPYC), summing to 18 min.", "r²SCAN single point (36 atoms, 32 k-points, spin-polarised, light settings): 67 s on 16 vCPUs (AMD EPYC).", "r²SCAN single point (18 atoms, 50 k-points, spin-polarised): 84 s on 4 vCPUs (Intel Xeon).", "r²SCAN single point with band energies (36 atoms, 168 k-points, bands at 149 k-points, spin-polarised): 3.5 min on 16 vCPUs (AMD EPYC).", "r²SCAN single point with density of states (36 atoms, 32 k-points, 256-point k-mesh for the density of states, spin-polarised): 77 s on 16 vCPUs (AMD EPYC).", "r²SCAN+SOC single point with density of states (36 atoms, 32 k-points, 256-point k-mesh for the density of states): 2.1 min on 16 vCPUs (AMD EPYC).", "Together these used 8.2 vCPU-hours."]}}